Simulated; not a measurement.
{"formula": "ScTiPt6", "space_group": "P4/mmm", "property": "electric field gradients and quadrupole couplings", "method": {"name": "r²SCAN", "program": "dft", "known_error": "These runs use's own PAW data, which differ from the ground state's."}, "notes": ["The gradients are for atoms at rest. Vzz is the tensor's principal value of largest size. A coupling is the size of eQVzz/h, for the isotope's tabulated quadrupole moment Q (Stone, IAEA, INDC(NDS)-0833, 2021). A site's number counts its element's sites in the structure's order.", "Spin–orbit coupling is left out, which can move the gradients at and beside Pt. In our tests it moved some heavy elements' by next to nothing, and Bi's in Bi₂Se₃ by over half."], "caution": "Some of these results are doubtful; see the notes after them.", "values": {"sites": {"Sc": {"Vzz_1e21_V_per_m2": 0.36, "asymmetry": 0.0, "isotope": "45Sc", "quadrupole_coupling_size_MHz": 1.91, "highest_NQR_line_MHz": 0.409}, "Ti": {"Vzz_1e21_V_per_m2": -0.39, "asymmetry": 0.0, "isotope": "49Ti", "quadrupole_coupling_size_MHz": 2.31, "highest_NQR_line_MHz": 0.495}, "Pt1": {"Vzz_1e21_V_per_m2": -8.77, "asymmetry": 0.0, "Vzz_axis": "along c"}, "Pt2": {"Vzz_1e21_V_per_m2": -6.14, "asymmetry": 0.0, "Vzz_axis": "along c"}, "Pt3": {"Vzz_1e21_V_per_m2": -7.12, "asymmetry": 0.04, "Vzz_axis": "at right angles to c"}}}, "structure": {"cell": {"a": 3.948, "c": 7.898}, "sites": [["Sc", "1a", 0, 0, 0], ["Ti", "1b", 0, 0, 0.5], ["Pt", "1c", 0.5, 0.5, 0], ["Pt", "1d", 0.5, 0.5, 0.5], ["Pt", "4i", 0, 0.5, 0.2574]], "relaxed_in": "r²SCAN", "starting_structure": "a calculated one from the Alexandria database"}, "ground_state": {"method": "r²SCAN", "program": "dft", "energy_above_hull_meV_per_atom": 0, "magnetic_order": "none"}, "notes_on_the_results": {"notes": ["By Löwdin's projections in the DFT code, Pt1's d orbitals hold 9.00 electrons, and dxy + dx²−y² − (dxz + dyz)/2 − dz² is +0.06, with z along the axis of Vzz; Pt2's d orbitals hold 8.95 electrons, and dxy + dx²−y² − (dxz + dyz)/2 − dz² is +0.02, with z along the axis of Vzz; Pt3's d orbitals hold 8.97 electrons, and dxy + dx²−y² − (dxz + dyz)/2 − dz² is +0.04, with z along the axis of Vzz. These counts move charge from anions to cations, so they compare only between sites with like neighbours, and to about 0.03 electron. A positive imbalance makes Vzz more positive, but uneven p orbitals, which aren't counted, often outweigh it.", "The gradient at Pt1, Pt2 and Pt3 is what is left of large parts that cancel.", "At Sc and Ti, a coarser mesh of k-points may change the gradient by up to a quarter, or by 0.04 × 10²¹ V/m² where it is small.", "We haven't compared a gradient at Pt1, Pt2 and Pt3 with measurement, so the known error doesn't cover it."]}, "run_times": {"this_property": ["r²SCAN single point with electric field gradients (8 atoms, 3,150 k-points): 89 s on 4 vCPUs (Intel Xeon).", "r²SCAN single point with electric field gradients on a coarser k-mesh as a check (8 atoms, 1,536 k-points): 58 s on 4 vCPUs (Intel Xeon).", "r²SCAN single point (8 atoms, 810 k-points): 25 s on 4 vCPUs (AMD EPYC).", "Together these used 11 vCPU-minutes."]}}